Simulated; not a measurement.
{"formula": "AgHg3SbO6", "space_group": "R-3c", "property": "spin–orbit splittings at the band edges", "method": {"name": "r²SCAN with spin–orbit coupling", "program": "dft", "known_error": "In our tests on 11 semiconductors with no atom heavier than tellurium, r²SCAN's split-off energies were typically 5% under the measured ones (in Carrier and Wei, arXiv:cond-mat/0403409), while its gaps are usually too narrow, and its spin splittings have had only one test against measurement (Sakano et al., arXiv:1205.3005)."}, "notes": ["The bands, and so the gap, were made self-consistent with spin–orbit coupling, with no atom moved.", "The crystal has an inversion, which with time reversal keeps every level twofold, so no band's spins are split.", "The remaining notes are on the crystal's structure and ground state.", "r²SCAN puts Cu's and Ag's filled d levels too high, so such a compound's gap is typically 0.8 to 1.5 eV too narrow, and can close."], "structure": {"cell": {"a": 9.655, "c": 12.609}, "sites": [["Ag", "6a", 0, 0, 0.25], ["Hg", "18e", 0.3427, 0, 0.25], ["Sb", "6b", 0, 0, 0], ["O", "36f", 0.0914, 0.193, 0.4062]], "relaxed_in": "r²SCAN", "starting_structure": "a measured one from the Crystallography Open Database"}, "values": {"r²SCAN_gap_without_the_coupling_eV": 1.18, "r²SCAN_gap_with_the_coupling_eV": 1.19, "valence_top_at": "Γ", "conduction_bottom_at": "Γ", "valence_spin_splitting_meV": 0, "valence_spin_splitting_coefficient_α_eV_Å": 0, "conduction_spin_splitting_meV": 0, "conduction_spin_splitting_coefficient_α_eV_Å": 0}, "ground_state": {"method": "r²SCAN", "program": "dft", "energy_above_hull_meV_per_atom": 16, "magnetic_order": "none"}, "notes_on_the_results": {"notes": ["Without the coupling, neither edge is a threefold level that lies clear of the other bands, so no split-off energy is given."]}, "run_times": {"this_property": ["r²SCAN+SOC single point with band energies (22 atoms, 32 k-points, with a search for the band edges over many further k-points): 19 s on 16 vCPUs (AMD EPYC)."]}}